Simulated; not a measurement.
{"formula": "Y4RhSb", "space_group": "P2_1/m", "property": "Mössbauer parameters", "of": {"nucleus": "121Sb"}, "method": {"name": "r²SCAN", "program": "dft", "known_error": "In our tests its isomer shifts missed 16 measured ones by 0.5 mm/s on average, and its quadrupole couplings missed 83 measured ones of various elements, three of them Sb's, by 10% in the median."}, "notes": ["The parameters are for atoms at rest. Velocities are for the γ ray of 37.13 keV. The coupling is eQVzz, for the ground level's tabulated quadrupole moment Q of −543 mb (Stone, IAEA, INDC(NDS)-0833, 2021).", "The isomer shift is against InSb, from the density at the nucleus by a straight line that is fitted to the measured shifts of 16 sites. In our tests that line put InSb itself at +0.47 mm/s, and not at zero. How well it ranks similar crystals hasn't been tested.", "Spin–orbit coupling is left out, which can move the gradients at and beside Sb. In our tests it moved some heavy elements' by next to nothing, and Bi's in Bi₂Se₃ by over half."], "values": {"sites": {"Sb": {"isomer_shift_mm_per_s": 1.32, "quadrupole_coupling_mm_per_s": 3.65, "Vzz_1e21_V_per_m2": -8.33, "asymmetry": 0.09, "Vzz_axis": "at 34° to its shortest bond (to Y)"}}}, "structure": {"cell": {"a": 6.147, "b": 6.604, "c": 8.575, "beta": 109.6}, "sites": [["Y", "2e", 0.0626, 0.25, 0.4009], ["Y", "2e", 0.1001, 0.25, 0.8882], ["Y", "4f", 0.4936, 0.5005, 0.2925], ["Rh", "2e", 0.7691, 0.25, 0.572], ["Sb", "2e", 0.6986, 0.25, 0.0452]], "relaxed_in": "r²SCAN", "starting_structure": "a calculated one from the Alexandria database"}, "ground_state": {"method": "r²SCAN", "program": "dft", "energy_above_hull_meV_per_atom": 78, "magnetic_order": "none"}, "notes_on_the_results": {"notes": ["By Löwdin's projections, Sb's valence shell holds 1.54 s and 3.96 p electrons, of which the p orbital along the axis of Vzz holds 1.33 electrons, and the two across it 1.31 each on average. These counts move charge from anions to cations, so they compare only between sites with like neighbours, and to about 0.03 electron. In our tests an imbalance of under 0.2 electron followed the gradient poorly. In a few test crystals an s electron was worth about −19 mm/s of shift, and a p electron +1."]}, "run_times": {"this_property": ["r²SCAN single point with electric field gradients, 2 runs (12 atoms): 11 s (270 k-points) and 20 s (576 k-points) on 16 vCPUs (AMD EPYC).", "r²SCAN single point (12 atoms, 270 k-points): 13 s on 16 vCPUs (AMD EPYC).", "Together these used 12 vCPU-minutes."]}}